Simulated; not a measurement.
{"formula": "Hf2AgZn16", "space_group": "R3m", "property": "electric field gradients and quadrupole couplings", "method": {"name": "r²SCAN", "program": "dft", "known_error": "In our tests on 74 crystals, 83 quadrupole couplings of various elements lay typically 10% from the measured ones, and within 25% four times in five, though small ones can be far off."}, "notes": ["The gradients are for atoms at rest. Vzz is the tensor's principal value of largest size. A coupling is the size of eQVzz/h, for the isotope's tabulated quadrupole moment Q (Stone, IAEA, INDC(NDS)-0833, 2021). A site's number counts its element's sites in the structure's order.", "Spin–orbit coupling is left out, which can move the gradients at and beside Hf. In our tests it moved some heavy elements' by next to nothing, and Bi's in Bi₂Se₃ by over half."], "caution": "Some of these results are doubtful; see the notes after them.", "structure": {"cell": {"a": 8.709, "c": 12.777}, "sites": [["Hf", "3a", 0, 0, 0], ["Hf", "3a", 0, 0, 0.3229], ["Ag", "3a", 0, 0, 0.5641], ["Zn", "3a", 0, 0, 0.7717], ["Zn", "9b", 0.1608, 0.8392, 0.1469], ["Zn", "9b", 0.168, 0.832, 0.4961], ["Zn", "9b", 0.1735, 0.8265, 0.8449], ["Zn", "18c", 0.0302, 0.3632, 0.3293]], "relaxed_in": "r²SCAN", "starting_structure": "a calculated one from the Alexandria database"}, "values": {"sites": {"Hf1": {"Vzz_1e21_V_per_m2": 1.58, "asymmetry": 0.0, "isotope": "177Hf", "quadrupole_coupling_size_MHz": 129, "highest_NQR_line_MHz": 27.6}, "Hf2": {"Vzz_1e21_V_per_m2": 3.54, "asymmetry": 0.0, "isotope": "177Hf", "quadrupole_coupling_size_MHz": 289, "highest_NQR_line_MHz": 61.9}, "Ag": {"Vzz_1e21_V_per_m2": -1.91, "asymmetry": 0.0}, "Zn1": {"Vzz_1e21_V_per_m2": -2.81, "asymmetry": 0.0, "Vzz_axis": "along c (towards a neighbouring Ag)", "isotope": "67Zn", "quadrupole_coupling_size_MHz": 8.3, "highest_NQR_line_MHz": 2.49}, "Zn2": {"Vzz_1e21_V_per_m2": 1.83, "asymmetry": 0.22, "Vzz_axis": "along c", "isotope": "67Zn", "quadrupole_coupling_size_MHz": 5.4, "highest_NQR_line_MHz": 1.61}, "Zn3": {"Vzz_1e21_V_per_m2": -0.53, "asymmetry": 0.6, "Vzz_axis": "at 36° to its shortest bond (to Zn)", "isotope": "67Zn", "quadrupole_coupling_size_MHz": 1.58, "highest_NQR_line_MHz": 0.445}, "Zn4": {"Vzz_1e21_V_per_m2": 1.76, "asymmetry": 0.51, "Vzz_axis": "along c", "isotope": "67Zn", "quadrupole_coupling_size_MHz": 5.2, "highest_NQR_line_MHz": 1.49}, "Zn5": {"Vzz_1e21_V_per_m2": -2.73, "asymmetry": 0.82, "Vzz_axis": "at 43° to its shortest bond (to Zn)", "isotope": "67Zn", "quadrupole_coupling_size_MHz": 8.05, "highest_NQR_line_MHz": 2.19}}}, "ground_state": {"method": "r²SCAN", "program": "dft", "energy_above_hull_meV_per_atom": 20, "magnetic_order": "none"}, "notes_on_the_results": {"notes": ["At Zn3, a coarser mesh of k-points changes the gradient by 17%.", "At Hf1, Hf2 and Ag, a coarser mesh of k-points may change the gradient by up to a quarter, or by 0.04 × 10²¹ V/m² where it is small.", "Where the asymmetry is near 1, Vzz's sign and axis say little."]}, "run_times": {"this_property": ["r²SCAN single point with electric field gradients, 2 runs (19 atoms): 17 s (400 k-points) and 55 s (864 k-points) on 16 vCPUs."]}}